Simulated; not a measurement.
{"formula": "CsMgH3", "space_group": "R-3m", "property": "point defect", "of": {"defect": "interstitial H"}, "method": {"name": "r²SCAN supercell at one k-point, searched from several starting structures in PBEsol, corrected for its size, and set against HSE06's band edges", "program": "VASP 6.6.1, with our DFT code for the band edges and the permittivity, and pydefect 0.10.1 for the correction"}, "notes": ["Charges from +1 to −1 were calculated, in a supercell of 60 atoms whose images lie 10.3 Å apart. There, at one mean-value k-point, away from Γ, VASP relaxed eleven defect structures with PBEsol, and then, with r²SCAN, the best at each charge that the defect held. A relaxation stops, often at its first step in the second functional, once it is predicted to gain under 4 meV more in the first or 8 meV in the second, and that gain is counted. One that runs out of steps may have up to 50 meV left. The size correction (after Kumagai and Oba) uses a static permittivity of 7.9.", "The remaining notes are on the crystal's structure and ground state.", "The measured crystal that matches it was made under high pressure, and may be only metastable at normal pressure.", "The gap in r²SCAN is typically 20 to 30% too narrow, by our tests."], "caution": "Some of these results are doubtful; see the notes after them.", "values": {"host_band_gap_eV": 3.67, "stable_charges": [1, 0, -1], "transition_levels": [{"charges": "+1/0", "above_valence_band_eV": 2.62, "below_conduction_band_eV": 1.06, "kind": "electron localised at the defect"}, {"charges": "0/-1", "above_valence_band_eV": null, "below_conduction_band_eV": null}], "formation_energy_with_fermi_level_at_valence_band_top_eV": {"+1": -1.03, "0": 1.59, "-1": 4.49}, "formation_energy_with_fermi_level_in_mid_gap_eV": 0.81, "growth_for_these_energies": {"chemical_potentials_from_elements_at_0_K_eV": {"H": -0.41}, "in_equilibrium_with": ["elemental Mg", "solid Cs₄Mg₃H₁₀ from the Materials Project"]}, "unpaired_electrons": {"+1": 0, "0": 1, "-1": 0}}, "structure": {"cell": {"a": 6.232, "c": 22.249}, "sites": [["Cs", "3a", 0, 0, 0], ["Cs", "6c", 0, 0, 0.2132], ["Mg", "3b", 0, 0, 0.5], ["Mg", "6c", 0, 0, 0.3791], ["H", "9e", 0.5, 0, 0], ["H", "18h", 0.1362, 0.8638, 0.5591]], "relaxed_in": "r²SCAN", "starting_structure": "a measured one, of the deuterated compound, from the Crystallography Open Database"}, "ground_state": {"method": "r²SCAN", "program": "our DFT code", "energy_above_hull_meV_per_atom": 0, "magnetic_order": "none"}, "notes_on_the_results": {"notes": ["Aligned by the mean electrostatic potential, HSE06's valence-band top lies 0.41 eV below r²SCAN's, and its conduction-band bottom 0.02 eV above r²SCAN's, whose gap is 3.25 eV with the supercell's settings. Unless it is said below, a deep level stays put while those edges move, so its depth changes by that edge's shift.", "At the level (+1/0) the electron is localised on and around one H (one with 1 H neighbour). Its energy is taken from the orbital that it fills, in the distorted cell with that orbital empty, since r²SCAN would spread it out, and moves with the conduction-band bottom from r²SCAN to HSE06. The level (0/−1) isn't settled, since if the localised electron comes out too deep, it comes out too near the conduction band. The crossing (+1/−1) doesn't depend on that, and lies 2.76 eV above the valence-band top.", "At a charge of −1, it has 1 Mg at 1.73 Å and 1 Cs at 2.59 Å, and one H atom has moved 1.1 Å away from it. At a charge of +1, it has 1 H at 0.76 Å. At a charge of 0 the defect has the localised electron. 39% of its orbital is on one H, with 22% on another H and 6% on one Mg nearby. The first H's bond to H, of 0.76 Å, lengthens by 0.34 Å.", "By these energies the crystal can't form from H₂ at 1000 K and 1 bar (−0.71 eV for H), so the growth that needs the least of that gas is taken, whether or not it is the best. From H₂ gas at 1000 K and 1 bar, whatever else that would form, H⁺ costs −0.73 eV with the Fermi level at the valence-band top.", "These further numbers aren't settled. The distortion that traps the electron costs 1.95 eV, so that its light would peak at 0.67 eV.", "These numbers aren't settled, and are only for information. Counted from the valence-band top, the runs put the level (0/−1) at 2.91 eV.", "With the Fermi level less than 1.03 eV above the valence-band top its energy is below zero, so it would form until it had pushed the Fermi level back.", "The charge 0 is stable by only 0.15 eV, which is within this method's error, so it may not be stable at all. Only its likeliest places were calculated, so a lower one may have been missed. Only the nearest neighbours are listed, so longer bonds may be left out. HSE06 often makes so wide a gap too narrow, by a few tenths of an eV or, in the widest, by over 2 eV, so levels may lie further from one edge or both than is given, and one just inside the true gap may be missed. The edges' error also passes into the formation energies of charged states, and of those with a shallow or localised carrier.", "Another form of this crystal is 3 meV per atom lower, so this one may be unstable to a distortion that this supercell can't hold."], "on_the_method": {"known_error": "This sort of defect wasn't checked systematically, but donors' levels deeper than 0.1 eV were 0.4 eV from measured ones on average, and anion vacancies' 0.6 eV; formation energies were 0.5 eV off for Schottky and Frenkel pairs, nearly all in halides, and a like calculation of neutral oxygen vacancies was 0.8 eV off."}}, "run_times": {"this_property": ["Our DFT code, r²SCAN single point (15 atoms, 49 k-points): 6 s on 4 vCPUs (Intel Xeon).", "Our DFT code, HSE06 single point with band energies (15 atoms, 25 k-points, bands at 2 k-points): 21 s on 16 vCPUs (AMD EPYC).", "Our DFT code, r²SCAN single point with band energies (15 atoms, 108 k-points, bands at 4 k-points): 10 s on 4 vCPUs (Intel Xeon).", "Our DFT code, r²SCAN DFPT Γ-point phonons, permittivity and Born charges with their ground state (15 atoms, 49 k-points, further k-points of its own for the field's response): 17 s on 16 vCPUs (AMD EPYC).", "pydefect, finite-size charge corrections, 16 runs: 2 to 4 s each on 4 vCPUs (Intel Xeon), summing to 42 s.", "Its runs, timed or not, include those on the perfect crystal, and any on an element, but not those behind its hull of competing phases."]}}